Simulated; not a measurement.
{"reaction": "[Fe(H₂O)₆]³⁺ + C₆H₁₈N₄ ⇌ [Fe(C₆H₁₉N₄)(OH)(H₂O)₂]³⁺ + 3 H₂O", "what": "Binding of C₆H₁₈N₄, to give Fe(III) with 1 × triethylenetetramine, at a net charge of +3", "ligand": {"name": "triethylenetetramine", "as_a_neutral_molecule": "C₆H₁₈N₄", "SMILES_without_its_movable_protons,_and_with_its_donors_numbered": "[NH2:1]CC[NH:2]CC[NH:3]CC[NH2:4]"}, "about": "An equilibrium in water at 25 °C and infinite dilution, of the sort that decides what wet etches, cleans and polishes dissolve and keep in solution. A complex here has one central atom, and is given in its lowest form found, with whatever number of bound waters that has. Ions and ligands are crossed to fill series, so many of these species would really precipitate, polymerise or react further, or form too slowly to be seen, and none of that is considered.", "series": ["Binding of C₆H₁₈N₄, to give M(III) with 1 × triethylenetetramine, at a net charge of +3", "Binding of L, with a charge of 0, to give Fe(III) with 1 × L, at a net charge of +3", "Binding of C₆H₁₈N₄, to give Fe(III) with n × triethylenetetramine, at a net charge of +3"], "method": {"solvent": "There are two models of the water, both inside a continuum. The fuller one gives each solute 12 explicit outer waters, beyond any that are bound to its centre. The other has no outer waters. The continuum has no hydrogen bonds, and hydrates small or highly charged ions too weakly, so without outer waters a reaction that neutralises charge is often too favourable by many powers of ten.", "structures": "The learned potential OrbMol-v2, with a cheap continuum and corrections from DFT, searched the number of bound waters, the donors, the protons' places, the shape and the conformation. The lowest forms were then relaxed in B3LYP-D4 by PySCF, in C-PCM water with SMD's radii, with def2-SVP on H to F, def2-TZVP on heavier atoms (less the main groups' f functions), and diffuse functions on N, chalcogens and halogens. They were ranked by their free energy in ωB97M-V, the main method, less 8 kJ/mol for each bound water, which is our estimate of its gain from outer waters. The lowest was given outer waters, as were any close second and any likely form with one or two more bound waters, which may last only among outer ones. The lowest of those was then taken, by that method and the potential's vibrations, or by DFT's own where those were in doubt. It's used in every method. The model with no outer waters uses the form from which that cluster was begun, which needn't be its own lowest. Except under its clusters, a species is described below as it is with no outer waters.", "outer_waters": "The learned potential searched about 250 arrangements of the outer waters on that form, and B3LYP-D4 relaxed the whole of the likeliest cluster in which the solute keeps its protons and ligands. Its vibrations are from one-sided differences of DFT's forces, less the potential's estimate of their anharmonic error. A solute X has the chemical potential of X(H₂O)₁₂, less that of (H₂O)₁₂ at a twelfth of the liquid's concentration. One minimum so stands for the liquid's many arrangements. Bound waters may come off as it relaxes, which leaves more than 12 outer ones, and those further ones are subtracted at water's own chemical potential. The solute's conformation isn't searched again among the waters, so it may keep an inner hydrogen bond that they would really open. A free ligand, or an ion with only water's ligands, usually has the mean of two or three independent searches. Any CCSD(T) value with outer waters is ωB97M-V's, plus what CCSD(T) changes in the reaction without them, in which each proton is for this counted as H₃O⁺ less H₂O. There is none if a species has another form among the waters.", "free_energies": "All methods share the terms for nuclear motion: a rigid rotor with B3LYP-D4's unscaled harmonic vibrations, from differences of its forces, with Grimme's free-rotor entropy for modes under about 100 cm⁻¹. Small imaginary wavenumbers, which waters' nearly free turns often give, count as real. The terms include the spin's multiplicity and the symmetry number, which for a complex and its clusters is that of its donors on the nearest ideal polyhedron, halved if it's chiral and its ligand isn't. A linear complex has the whole molecule's, if that is larger. Other forms, conformers and orbital degeneracy aren't counted. Solutes are at 1 mol/L, and water is the pure liquid.", "stand_ins": "So it searched again, with a closed-shell element standing in for the centre, for the forms of [Fe(C₆H₁₉N₄)(OH)(H₂O)₂]³⁺. DFT relaxed both results with the real element, and the second was taken if it was clearly lower or a new form.", "energies": "Final energies are single points by PySCF, in the def2-TZVPD basis with density fitting, in SMD's continuum of water at 25 °C, with SMD18's radii for Br and I and at least 2 Å for each metal. Elements past Kr have def2's scalar-relativistic core potentials, and there is no other relativity, no spin–orbit coupling and no counterpoise correction. The second continuum is C-PCM, with 1.2 times the van der Waals radii (1.32 Å for H, and at least 2.4 Å for metals) and no surface tensions. The values in a vacuum are on the same structures. There most ions with two or more negative charges don't bind their last electrons, which only the basis holds in. Open shells are unrestricted. Several fillings of the centre's open shell were tried where its levels lie close.", "water": "With outer waters, a water molecule's chemical potential is the step from (H₂O)₁₂ to (H₂O)₁₃, by the means of about 16 searches of each. Without them, it's that of one molecule in the continuum, at 55.34 mol/L.", "properties": "Charges, spins and Wiberg's bond orders are of ωB97M-V's orbitals in SMD, in intrinsic atomic orbitals that are built on the free atoms' Hartree–Fock orbitals. The frontier levels are that calculation's too, where the lowest empty one is often a diffuse state, and the dipole is about the centre of mass.", "tests": "Of 464 species that were searched again with twice the starts, 13 came out over 14 kJ/mol lower with outer waters, which is 2.5 powers of ten in a constant, and 13 as much higher. The largest fall was 25 kJ/mol. Of 925 searches of outer waters on ions that had several, 1 ended over 25 kJ/mol above their middle one, or the lower of two. Such a stray is left out, but wouldn't be noticed in a complex with a ligand, which nearly always has only one. In 189 reactions with no outer waters, ωB97M-V/def2-QZVPPD was 2.9 kJ/mol from the main method on average (4.2% of their free energies' mean size). In 189 reactions with no outer waters, ωB97M-V by Psi4 was 0.9 kJ/mol from the main method on average (1.3% of their free energies' mean size).", "runs": "The runs below include those on rival forms, whose warnings needn't apply to the forms that are used."}, "results": [{"model": "with 12 outer waters", "equation": "[Fe(H₂O)₆]³⁺ + C₆H₁₈N₄ ⇌ [Fe(C₆H₁₉N₄)(OH)(H₂O)₂]³⁺ + 3 H₂O", "known_error": "Against 553 binding constants that were measured, or follow from measured constants, ωB97M-V's values with 12 outer waters were 2.5 powers of ten off on average (50% of their mean size), with a mean error of +1.8. The other methods' average misses were: PBE0-D3(BJ) 3.3, r²SCAN-D4 2.9, CCSD(T) 2.5 (on 131). Between like-charged cases that differ only in the ion or the ligand, the 2741 changes were off by 67% of their measured mean size, and 92% of the 1754 of a power of ten or more had the right sign. Within one oxidation state, the 2708 changes were off by 67% of their measured mean size, and 92% of the 1736 of a power of ten or more had the right sign. The check of ωB97M-V, whose marks were 2 powers of ten, 50% and 85%, was missed. For the 80 with a ligand that we class, like this one, as binding by three or more donors, the mean error was +6.2, with a standard deviation of 4.0. For the 19 with this ion, the mean error was +2.4, with a standard deviation of 4.2. For the 3 with this ligand, the mean error was +5.8. Too few have this case's charges to give an error for those.", "scatter": "Independent searches of one solute's outer waters scatter by about 6 kJ/mol, which here is a standard deviation of about 1.3 in the value.", "log₁₀ K of binding": {"ωB97M-V": 21.0, "PBE0-D3(BJ)": 23.1, "r²SCAN-D4": 20.5}, "agreement": "The 3 methods agree in sign, and span 2.6, or 12% of ωB97M-V's value. They share the structures and the model of the water, whose errors aren't in that spread."}, {"model": "with no outer waters", "equation": "[Fe(H₂O)₆]³⁺ + C₆H₁₈N₄ ⇌ [Fe(C₆H₁₉N₄)(OH)(H₂O)₂]³⁺ + 3 H₂O", "known_error": "Against 553 binding constants that were measured, or follow from measured constants, ωB97M-V's values with no outer waters were 9.3 powers of ten off on average (185% of their mean size), with a mean error of +9.3. The other methods' average misses were: PBE0-D3(BJ) 10.0, r²SCAN-D4 10.1, LC-ωPBE-D3(BJ) 10.4, CCSD(T) 9.1 (on 188). Between like-charged cases that differ only in the ion or the ligand, the 2741 changes were off by 121% of their measured mean size, and 93% of the 1754 of a power of ten or more had the right sign. Within one oxidation state, the 2708 changes were off by 120% of their measured mean size, and 93% of the 1736 of a power of ten or more had the right sign. The check of ωB97M-V, whose marks were 2 powers of ten, 50% and 85%, was missed. For the 80 with a ligand that we class, like this one, as binding by three or more donors, the mean error was +16.8, with a standard deviation of 9.9. For the 19 with this ion, the mean error was +18.2, with a standard deviation of 9.7. For the 3 with this ligand, the mean error was +14.2. Too few have this case's charges to give an error for those.", "log₁₀ K of binding": {"ωB97M-V": 35.6, "PBE0-D3(BJ)": 39.0, "r²SCAN-D4": 37.4, "LC-ωPBE-D3(BJ)": 41.5}, "agreement": "The 4 methods agree in sign, and span 5.9, or 17% of ωB97M-V's value. They share the structures and the model of the water, whose errors aren't in that spread.", "in_another_continuum": {"ωB97M-V in C-PCM": 44.1}}], "free_energy's_parts_kJ_per_mol": {"ωB97M-V energy in a vacuum": -476.1, "ωB97M-V SMD solvation": 285.2, "B3LYP-D4 nuclear motion, with spin and symmetry": -12.1, "total with no outer waters": -203.0, "ωB97M-V change to the model with outer waters": 82.9, "total with 12 outer waters": -120.1}, "species": [{"species": "[Fe(H₂O)₆]³⁺", "spin": "sextet", "spins_tried": ["sextet"], "ωB97M-V_⟨S²⟩": 8.754, "coordination_number": 6, "shape": "octahedral", "bonds_to_the_centre": [{"donor": "H₂O", "B3LYP-D4_lengths_Å": [2.031, 2.032, 2.033, 2.034, 2.035, 2.036], "ωB97M-V_bond_orders": [0.27, 0.26, 0.27, 0.27, 0.27, 0.27]}], "ωB97M-V_charges_e": {"Fe": 2.03, "H₂O, on average": 0.16}, "ωB97M-V_spin_on_the_centre": 4.42, "most_positive_proton": {"on": "O", "ωB97M-V_charge_e": 0.46, "B3LYP-D4_bond_length_Å": 0.974}, "ωB97M-V_levels_eV": {"highest filled": -12.939, "lowest empty": -2.692}, "ωB97M-V_dipole_D": 3.85, "ωB97M-V_SMD_solvation_energy_kJ_per_mol": -1959.8, "B3LYP-D4_zero_point_energy_kJ_per_mol": 389.2, "symmetry_number": 24, "searched": {"relaxations by the learned potential": 264, "constitutions ranked by DFT": 7, "forms that DFT began to relax": 4}, "its_clusters_with_outer_waters": [{"hydrogen_bonds_given_to_the_outer_waters": 12, "hydrogen_bonds_taken_from_them": 2, "ωB97M-V_charge_on_them_e": 1.03, "B3LYP-D4_bonds_to_the_centre_Å": {"H₂O": [2.023, 2.024, 2.038, 2.044, 2.055, 2.057]}, "ωB97M-V_chemical_potential_less_that_with_no_outer_waters_kJ_per_mol": -102.1}, {"hydrogen_bonds_given_to_the_outer_waters": 12, "hydrogen_bonds_taken_from_them": 1, "ωB97M-V_charge_on_them_e": 1.04, "B3LYP-D4_bonds_to_the_centre_Å": {"H₂O": [2.01, 2.022, 2.025, 2.03, 2.066, 2.083]}, "ωB97M-V_chemical_potential_less_that_with_no_outer_waters_kJ_per_mol": -101.3}, {"hydrogen_bonds_given_to_the_outer_waters": 12, "hydrogen_bonds_taken_from_them": 1, "ωB97M-V_charge_on_them_e": 1.06, "B3LYP-D4_bonds_to_the_centre_Å": {"H₂O": [2.021, 2.022, 2.025, 2.046, 2.066, 2.074]}, "ωB97M-V_chemical_potential_less_that_with_no_outer_waters_kJ_per_mol": -102.6}]}, {"species": "C₆H₁₈N₄", "spin": "singlet", "most_positive_proton": {"on": "N", "ωB97M-V_charge_e": 0.29, "B3LYP-D4_bond_length_Å": 1.02}, "ωB97M-V_most_negative_donor's_charge_e": -0.72, "ωB97M-V_levels_eV": {"highest filled": -8.602, "lowest empty": 1.376}, "ωB97M-V_dipole_D": 4.63, "ωB97M-V_SMD_solvation_energy_kJ_per_mol": -67.5, "B3LYP-D4_zero_point_energy_kJ_per_mol": 678.5, "symmetry_number": 1, "searched": {"relaxations by the learned potential": 220, "constitutions ranked by DFT": 1, "forms that DFT began to relax": 5}, "its_clusters_with_outer_waters": [{"hydrogen_bonds_given_to_the_outer_waters": 1, "hydrogen_bonds_taken_from_them": 4, "ωB97M-V_charge_on_them_e": -0.45, "ωB97M-V_chemical_potential_less_that_with_no_outer_waters_kJ_per_mol": 5.8}, {"hydrogen_bonds_given_to_the_outer_waters": 3, "hydrogen_bonds_taken_from_them": 4, "ωB97M-V_charge_on_them_e": -0.43, "ωB97M-V_chemical_potential_less_that_with_no_outer_waters_kJ_per_mol": 3.6}, {"hydrogen_bonds_given_to_the_outer_waters": 0, "hydrogen_bonds_taken_from_them": 4, "ωB97M-V_charge_on_them_e": -0.45, "ωB97M-V_chemical_potential_less_that_with_no_outer_waters_kJ_per_mol": 2.7}]}, {"species": "[Fe(C₆H₁₉N₄)(OH)(H₂O)₂]³⁺", "spin": "sextet", "spins_tried": ["sextet", "doublet"], "ωB97M-V_⟨S²⟩": 8.757, "coordination_number": 6, "shape": "distorted octahedral", "opposite_each_other": ["H₂O and H₂O", "OH and amine N (like atom 2) of C₆H₁₉N₄", "amine N (like atom 1) of C₆H₁₉N₄ and amine N (like atom 2) of C₆H₁₉N₄"], "bonds_to_the_centre": [{"donor": "amine N (like atom 1) of C₆H₁₉N₄", "B3LYP-D4_lengths_Å": [2.17], "ωB97M-V_bond_orders": [0.28]}, {"donor": "amine N (like atom 2) of C₆H₁₉N₄", "B3LYP-D4_lengths_Å": [2.181, 2.213], "ωB97M-V_bond_orders": [0.24, 0.26]}, {"donor": "OH", "B3LYP-D4_lengths_Å": [1.87], "ωB97M-V_bond_orders": [0.55]}, {"donor": "H₂O", "B3LYP-D4_lengths_Å": [2.121, 2.128], "ωB97M-V_bond_orders": [0.21, 0.2]}], "ωB97M-V_charges_e": {"Fe": 1.85, "C₆H₁₉N₄": 1.45, "H₂O, on average": 0.12, "OH": -0.55}, "ωB97M-V_spin_on_the_centre": 4.29, "the_ligands'_movable_protons_are_on": {"amine N (like atom 1)": 1}, "most_positive_proton": {"on": "O", "ωB97M-V_charge_e": 0.445, "B3LYP-D4_bond_length_Å": 0.972}, "ωB97M-V_levels_eV": {"highest filled": -9.826, "lowest empty": -1.314}, "ωB97M-V_dipole_D": 8.8, "ωB97M-V_SMD_solvation_energy_kJ_per_mol": -1649.7, "B3LYP-D4_zero_point_energy_kJ_per_mol": 901.1, "symmetry_number": 1, "searched": {"relaxations by the learned potential": 792, "constitutions ranked by DFT": 92, "forms that DFT began to relax": 27}, "other_forms": [{"form": "[Fe(C₆H₁₈N₄)(H₂O)₂]³⁺", "spin": "doublet", "shape": "octahedral", "donors": {"amine N (like atom 1) of C₆H₁₈N₄": 2, "amine N (like atom 2) of C₆H₁₈N₄": 2, "H₂O": 2}, "free_energy_above_it_with_no_outer_waters_kJ_per_mol": {"ωB97M-V": 13.2, "PBE0-D3(BJ)": 48.2, "r²SCAN-D4": 19.7, "LC-ωPBE-D3(BJ)": -1.5}}, {"form": "[Fe(C₆H₂₀N₄)(OH)₂(H₂O)]³⁺", "spin": "sextet", "shape": "square pyramidal", "donors": {"amine N (like atom 1) of C₆H₂₀N₄": 1, "amine N (like atom 2) of C₆H₂₀N₄": 1, "OH": 2, "H₂O": 1}, "the_ligands'_movable_protons_are_on": {"amine N (like atom 2)": 1, "amine N (like atom 1)": 1}, "free_energy_above_it_with_no_outer_waters_kJ_per_mol": {"ωB97M-V": 22.2, "PBE0-D3(BJ)": 17.2, "r²SCAN-D4": 11.2, "LC-ωPBE-D3(BJ)": 18.5}}, {"form": "[Fe(C₆H₁₈N₄)(H₂O)₂]³⁺", "spin": "doublet", "shape": "octahedral", "donors": {"amine N (like atom 1) of C₆H₁₈N₄": 2, "amine N (like atom 2) of C₆H₁₈N₄": 2, "H₂O": 2}, "free_energy_above_it_with_no_outer_waters_kJ_per_mol": {"ωB97M-V": 17.1, "PBE0-D3(BJ)": 52.9, "r²SCAN-D4": 23.9, "LC-ωPBE-D3(BJ)": 3.3}}, {"form": "[Fe(C₆H₁₉N₄)(OH)(H₂O)₂]³⁺", "spin": "doublet", "shape": "octahedral", "donors": {"amine N (like atom 1) of C₆H₁₉N₄": 1, "amine N (like atom 2) of C₆H₁₉N₄": 2, "OH": 1, "H₂O": 2}, "the_ligands'_movable_protons_are_on": {"amine N (like atom 1)": 1}, "free_energy_above_it_with_no_outer_waters_kJ_per_mol": {"ωB97M-V": 32.4, "PBE0-D3(BJ)": 64.4, "r²SCAN-D4": 26.0, "LC-ωPBE-D3(BJ)": 22.9}}], "B3LYP-D4_harmonic_wavenumbers_cm⁻¹": "41 77 98 106 125 131 137 142 161 166 185 205 210 241 250 262 274 280 295 304 330 343 354 375 385 399 426 440 447 504 517 544 555 601 618 652 684 829 850 874 900 922 945 956 995 1011 1027 1042 1059 1068 1073 1097 1104 1117 1133 1150 1172 1236 1265 1274 1306 1319 1332 1349 1359 1370 1389 1405 1415 1438 1444 1451 1455 1460 1465 1469 1482 1490 1532 1574 1598 1602 1613 1620 2862 3053 3055 3056 3060 3071 3096 3110 3115 3116 3122 3132 3162 3448 3459 3460 3473 3508 3545 3726 3734 3787 3803 3811", "B3LYP-D4_atoms_Å": "Fe 0.000 0.000 0.000; N -0.739 1.726 1.088; C -0.734 1.521 2.556; C -0.974 0.047 2.846; N 0.014 -0.714 2.061; C -0.110 -2.182 2.055; C 0.836 -2.721 0.998; N 0.525 -2.124 -0.329; C 1.553 -2.512 -1.326; C 1.163 -2.281 -2.779; N 1.447 -0.901 -3.268; H -0.214 2.567 0.832; H -1.694 1.867 0.746; H -1.492 2.148 3.049; H 0.255 1.818 2.933; H -0.878 -0.161 3.924; H -1.981 -0.260 2.525; H 0.946 -0.479 2.420; H 0.135 -2.609 3.041; H -1.153 -2.445 1.823; H 1.873 -2.450 1.249; H 0.777 -3.820 0.941; H -0.369 -2.520 -0.639; H 1.742 -3.593 -1.216; H 2.492 -1.993 -1.083; H 1.738 -2.969 -3.412; H 0.094 -2.477 -2.944; H 2.446 -0.674 -3.185; H 1.198 -0.811 -4.261; O -2.031 -0.581 -0.259; O 2.051 0.461 0.278; O 0.024 0.794 -1.693; H 0.901 -0.173 -2.728; H -2.403 -1.337 0.224; H -2.305 -0.688 -1.186; H 2.513 0.694 -0.546; H 2.631 -0.169 0.740; H 0.292 1.718 -1.816", "forms_compared_with_outer_waters": {"about": "Each is from its own search, and as DFT left it. Their free energies are by ωB97M-V and B3LYP-D4's vibrations, since the learned potential's were in doubt here.", "forms": [{"form": "[Fe(C₆H₁₉N₄)(OH)(H₂O)₂]³⁺", "spin": "sextet", "shape": "octahedral", "donors": {"amine N (like atom 1) of C₆H₁₉N₄": 1, "amine N (like atom 2) of C₆H₁₉N₄": 2, "H₂O": 2, "OH": 1}, "the_ligands'_movable_protons_are_on": {"amine N (like atom 1)": 1}, "free_energy_kJ_per_mol": 0}, {"form": "[Fe(C₆H₁₈N₄)(H₂O)₂]³⁺", "spin": "doublet", "shape": "octahedral", "donors": {"amine N (like atom 1) of C₆H₁₈N₄": 2, "amine N (like atom 2) of C₆H₁₈N₄": 2, "H₂O": 2}, "free_energy_kJ_per_mol": 19}]}, "its_clusters_with_outer_waters": [{"hydrogen_bonds_given_to_the_outer_waters": 10, "hydrogen_bonds_taken_from_them": 2, "ωB97M-V_charge_on_them_e": 0.44, "B3LYP-D4_bonds_to_the_centre_Å": {"amine N (like atom 1) of C₆H₁₉N₄": [2.174], "amine N (like atom 2) of C₆H₁₉N₄": [2.187, 2.238], "OH": [1.892], "H₂O": [2.081, 2.082]}, "ωB97M-V_chemical_potential_less_that_with_no_outer_waters_kJ_per_mol": -42.2}], "the_first_cluster's_B3LYP-D4_atoms_Å": "Fe 0.000 0.000 0.000; N -0.934 1.474 1.296; C -0.806 1.111 2.725; C -0.855 -0.404 2.858; N 0.167 -0.963 1.957; C 0.138 -2.420 1.749; C 1.118 -2.753 0.640; N 0.785 -2.007 -0.603; C 1.891 -2.124 -1.585; C 1.486 -1.892 -3.033; N 1.321 -0.462 -3.393; H -0.506 2.387 1.114; H -1.918 1.542 1.018; H -1.594 1.582 3.331; H 0.166 1.485 3.082; H -0.682 -0.711 3.903; H -1.837 -0.789 2.547; H 1.095 -0.714 2.318; H 0.411 -2.962 2.670; H -0.885 -2.713 1.473; H 2.133 -2.460 0.941; H 1.127 -3.836 0.439; H -0.037 -2.459 -1.016; H 2.290 -3.150 -1.535; H 2.702 -1.444 -1.286; H 2.269 -2.303 -3.684; H 0.545 -2.408 -3.266; H 2.202 0.061 -3.265; H 0.989 -0.345 -4.372; O -1.881 -0.853 -0.261; O 1.916 0.764 0.280; O -0.137 1.000 -1.601; H 0.628 0.031 -2.775; H -2.002 -1.351 -1.124; H -2.607 -0.170 -0.247; H 2.456 0.907 -0.545; H 2.504 0.365 0.988; H 0.433 1.790 -1.715; O -0.903 3.865 -3.654; H -1.393 4.696 -3.746; H -1.560 3.185 -3.347; O -3.619 1.179 -0.336; H -4.568 0.991 -0.384; H -3.351 1.469 -1.245; O -2.397 1.795 -2.705; H -1.560 1.466 -2.266; H -2.551 1.127 -3.411; O 3.155 1.350 -2.039; H 2.612 2.160 -2.196; H 4.077 1.647 -2.012; O 1.348 3.399 -2.109; H 0.558 3.711 -2.606; H 1.251 3.684 -1.174; O -2.404 -0.298 -4.544; H -3.109 -0.458 -5.189; H -1.577 -0.157 -5.074; O 0.362 2.827 -5.860; H 1.300 3.050 -5.756; H -0.088 3.238 -5.081; O -0.033 0.155 -5.812; H 0.103 -0.202 -6.703; H 0.121 1.136 -5.881; O 3.280 -0.362 2.218; H 3.853 0.240 2.716; H 3.886 -1.023 1.798; O -2.089 -2.153 -2.548; H -2.838 -2.766 -2.589; H -2.225 -1.521 -3.298; O 1.281 3.523 0.664; H 1.660 2.619 0.673; H 1.884 4.063 1.196; O 4.879 -2.136 0.882; H 5.109 -2.938 1.379; H 4.363 -2.458 0.125"}], "run_times": ["a search by a learned potential (OrbMol-v2, with a cheap continuum), with single points by B3LYP-D4 in C-PCM water in PySCF, 2 runs (3 to 22 atoms): 18 to 140 s each on 8 vCPUs (AMD EPYC, Intel Xeon).", "relaxation of the likeliest forms by B3LYP-D4 in C-PCM water, in PySCF, 2 runs (22 to 28 atoms): 279 to 554 s each on 8 vCPUs (AMD EPYC).", "a search by a learned potential (OrbMol-v2, with a cheap continuum), with single points and forces by B3LYP-D4 in C-PCM water in PySCF (22 atoms): 166 s on 8 vCPUs (AMD EPYC).", "relaxation of the likeliest forms by B3LYP-D4 in C-PCM water, in PySCF (3 atoms): 17 s on 4 vCPUs (AMD EPYC).", "vibrations by B3LYP-D4 in C-PCM water, in PySCF (3 atoms): 5 s on 4 vCPUs (AMD EPYC).", "def2-TZVPD single points in PySCF, in four functionals in SMD water, and in ωB97M-V also in C-PCM and a vacuum, 8 runs (3 to 28 atoms): 11 to 854 s each on 4 vCPUs (AMD EPYC, Intel Xeon).", "vibrations by B3LYP-D4 in C-PCM water, in PySCF, 2 runs (19 to 28 atoms): 302 to 582 s each on 16 vCPUs (AMD EPYC).", "a search of outer waters by a learned potential (OrbMol-v2, with a cheap continuum), 8 runs (55 to 74 atoms): 899 to 1,874 s each on 32 vCPUs (AMD EPYC).", "relaxation with outer waters by B3LYP-D4 in C-PCM water, in PySCF, 6 runs (55 to 64 atoms): 841 to 1,444 s each on 16 vCPUs (AMD EPYC, Intel Xeon).", "def2-TZVPD single points in PySCF, in three functionals in SMD water, 3 runs (55 atoms): 1,292 to 1,897 s each on 16 vCPUs (AMD EPYC).", "vibrations with outer waters by B3LYP-D4 in C-PCM water, in PySCF, 32 runs (55 to 74 atoms): 1,480 to 6,031 s each on 32 vCPUs (AMD EPYC, Intel Xeon).", "a search by a learned potential (OrbMol-v2, with a cheap continuum), with single points by B3LYP-D4 in C-PCM water in PySCF (28 atoms): 224 s on 16 vCPUs (AMD EPYC).", "def2-TZVPD single points in PySCF, in three functionals in SMD water, 5 runs (64 to 74 atoms): 845 to 2,449 s each on 32 vCPUs (AMD EPYC, Intel Xeon).", "a search by a learned potential (OrbMol-v2, with a cheap continuum), with single points and forces by B3LYP-D4 in C-PCM water in PySCF, 2 runs (44 atoms): 2,476 to 3,150 s each on 16 vCPUs (AMD EPYC).", "relaxation of the likeliest forms by B3LYP-D4 in C-PCM water, in PySCF, 3 runs (41 atoms): 1,947 to 3,825 s each on 16 vCPUs (AMD EPYC, Intel Xeon).", "a search by a learned potential (OrbMol-v2, with a cheap continuum and a closed-shell stand-in for the centre), with single points and forces by B3LYP-D4 in C-PCM water in PySCF (44 atoms): 3,121 s on 16 vCPUs (AMD EPYC).", "def2-TZVPD single points in PySCF, in four functionals in SMD water, and in ωB97M-V also in C-PCM and a vacuum, 12 runs (35 to 41 atoms): 1,451 to 2,415 s each on 8 vCPUs (AMD EPYC, Intel Xeon).", "vibrations by B3LYP-D4 in C-PCM water, in PySCF, 8 runs (35 to 38 atoms): 701 to 1,697 s each on 32 vCPUs (AMD EPYC, Intel Xeon).", "relaxation with outer waters by B3LYP-D4 in C-PCM water, in PySCF, 2 runs (71 to 74 atoms): 1,896 to 2,308 s each on 32 vCPUs (AMD EPYC)."]}